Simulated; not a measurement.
{"formula": "Pt2CuGe", "space_group": "P4/mmm", "property": "Bader charges", "method": {"name": "r²SCAN, with Bader's analysis of the density", "program": "our DFT code", "known_error": "In our tests on over 100 crystals, our DFT code's and VASP's mean charges of an element differed by 0.01 e in the median, and by about 0.3 e at most, in perchlorates, where our DFT code's match a calculation with all the electrons."}, "notes": ["A Bader charge is not an oxidation state: in a salt it's usually smaller, and in an alloy it also counts how the atoms share the space.", "Our own script averages the atoms' charges, and gives any maximum of the density on a bond between two like atoms of a non-metal or metalloid to those atoms.", "Electrons between the atoms, as in an electride, count as an atom's unless the density has a maximum there.", "The values leave out spin–orbit coupling."], "values": {"mean_charges_e": {"Pt": -0.52, "Cu": 0.4, "Ge": 0.64}, "mean_basin_volumes_Å3": {"Pt": 17.2, "Cu": 10.1, "Ge": 12.3}}, "structure": {"cell": {"a": 3.938, "c": 3.666}, "sites": [["Pt", "2e", 0, 0.5, 0.5], ["Cu", "1a", 0, 0, 0], ["Ge", "1c", 0.5, 0.5, 0]], "relaxed_in": "r²SCAN", "starting_structure": "a calculated one from the Alexandria database"}, "ground_state": {"method": "r²SCAN", "program": "our DFT code", "energy_above_hull_meV_per_atom": 98, "magnetic_order": "none"}, "notes_on_the_results": {"notes": ["The remaining notes are on the crystal's structure and ground state.", "The crystal lies 98 meV per atom above another structure of this formula, one built by analogy with a form of Pt₂CuB, in space group Cmcm."]}, "run_times": {"this_property": ["Our DFT code, r²SCAN single point with Bader charges (4 atoms, 3,718 k-points): 23 s on 4 vCPUs (Intel Xeon)."]}}